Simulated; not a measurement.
{"formula": "Y3BC3", "space_group": "P4/mmm", "property": "relaxed structure and formation energy", "method": {"name": "r²SCAN", "program": "dft", "known_error": "On alloys and other crystals with few anions or none in our tests, it missed measured formation enthalpies by 0.05 eV per atom and volumes by 1.5% on average. Its competing phases and elements may have used any of our builds. Put on one zero, their energies agreed within 0.13 meV per atom in nine of ten, but about one magnetic run in fifty ended in another state."}, "notes": ["A learned potential took the relaxation's first steps, and DFT finished it. No distortion of lower symmetry was looked for, except any that an order of spins or orbitals brings, so the crystal may be unstable against one.", "The hull is built from a list of measured and predicted phases of these elements, in the same method. Most of those were relaxed by a learned potential and then loosely by DFT, which in a few left the potential's cell as it was.", "In our tests the cohesive energies of 22 transition metals missed by 0.4 eV per atom on average, and a compound carries its elements' errors in proportion.", "The states at the Fermi level are averaged over about 0.1 eV.", "A label such as Y1 counts that element's sites, in the structure's order.", "The formation energy is relative to hcp Y (ferromagnetic in r²SCAN, unlike the real metal; the moments lower that metal by about 40 meV per Y atom), α-rhombohedral B and graphite."], "caution": "Some of these results are doubtful; see the notes after them.", "structure": {"cell": {"a": 3.629, "c": 8.112}, "sites": [["Y", "1a", 0, 0, 0], ["Y", "2h", 0.5, 0.5, 0.2892], ["B", "1b", 0, 0, 0.5], ["C", "1c", 0.5, 0.5, 0], ["C", "2g", 0, 0, 0.3197]], "relaxed_in": "r²SCAN", "before_relaxation": {"source": "a calculated one, made by putting other elements into a structure from the Materials Project or the Crystallography Open Database and relaxing it with the learned potential PET-OMat", "space_group": "P4/mmm", "cell": {"a": 3.611, "c": 8.125}, "sites": [["Y", "1a", 0, 0, 0], ["Y", "2h", 0.5, 0.5, 0.2898], ["B", "1b", 0, 0, 0.5], ["C", "1c", 0.5, 0.5, 0], ["C", "2g", 0, 0, 0.3183]]}}, "values": {"formation_energy_eV_per_atom": -0.573, "energy_above_hull_meV_per_atom": 10, "cohesive_energy_eV_per_atom": 6.49, "band_gap_eV": 0.0, "states_at_fermi_level_per_eV_per_atom": 0.16, "unenhanced_sommerfeld_coefficient_mJ_per_K2_per_mol_of_atoms": 0.37, "density_g_per_cm3": 4.87, "volume_Å3_per_atom": 15.26, "magnetic_order": "none", "dimensions_of_bonding": 3, "is_polar": false, "nearest_neighbours_Å": {"B–C": 1.46, "Y–C": 2.35}, "neighbours": {"Y1": "6 C (4 at 2.57 and 2 at 2.59 Å) and 12 Y (8 at 3.48 and 4 at 3.63 Å) [YC₆ octahedron]", "Y2": "5 C (1 at 2.35 and 4 at 2.58 Å), 4 B at 3.08 Å and 9 Y (1 at 3.42, 4 at 3.48 and 4 at 3.63 Å)", "B": "2 C at 1.46 Å (180° apart)", "C1": "6 Y (2 at 2.35 and 4 at 2.57 Å)", "C2": "1 B at 1.46 Å and 5 Y (4 at 2.58 and 1 at 2.59 Å)"}, "lowest_mixture_of_other_formulas": [{"formula": "Y2BC2", "space_group": "I4/mmm", "share_of_atoms": 0.714, "formation_energy_eV_per_atom": -0.593, "structure_is_by_analogy": true}, {"formula": "Y3C4", "space_group": "P4/mnc", "share_of_atoms": 0.2, "formation_energy_eV_per_atom": -0.475, "structure_is_from": "the Materials Project"}, {"formula": "Y2C", "space_group": "R-3m", "share_of_atoms": 0.086, "formation_energy_eV_per_atom": -0.418, "structure_is_from": "the Materials Project"}], "energy_above_that_mixture_meV_per_atom": -19}, "notes_on_the_results": {"notes": ["In a separate calculation of its elastic constants at 0 K, a strain lowered the structure's energy, so it came out mechanically unstable. These values are for it undistorted.", "Through its 6 C, Y1 shares edges with 12 Y, and corners with 4 Y (Y–C–Y 180°). Through its 5 C, Y2 shares edges with 8 Y, and corners with 5 Y (Y–C–Y 169 to 180°). That count leaves out B.", "The crystal lies 10 meV per atom above another structure of this formula, one built by analogy with a form of Lu₃BC₃, in space group Cmcm. That structure has a formation energy of −0.583 eV per atom and 15.2 Å³ per atom, and is listed with 14 atoms in its primitive cell. On its own mesh of k-points, that structure's gap is zero in r²SCAN.", "No lower state came from starting with parallel spins.", "It has no gap, as the valence and conduction bands overlap, by at least 0.54 eV."]}, "run_times": {"relaxation_and_ground_state": ["The learned potential PET-MAD, first guess at the structure, which DFT may not use (7 atoms): 9 s on 4 vCPUs (Intel Xeon).", "r²SCAN single point, 5 runs (7 atoms): from 4 s (294 k-points, spin-polarised, light settings) to 25 s (784 k-points) on 4 vCPUs, summing to 47 s.", "r²SCAN relaxation, 2 runs (7 atoms): 6 s (384 k-points, 6 steps) and 15 s (784 k-points, 4 steps) on 4 vCPUs (Intel Xeon 6975P-C).", "r²SCAN single point with band energies, 3 runs (7 atoms, 432 k-points): from 5 s (bands at 13 k-points) to 20 s (bands at 205 k-points) on 4 vCPUs, summing to 38 s.", "Together these used 7.7 vCPU-minutes."]}}